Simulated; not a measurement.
{"formula": "Ca3Au4Sn2", "space_group": "C2/m", "property": "plasma frequency and Fermi velocity", "method": {"name": "r²SCAN", "program": "The DFT code and BoltzTraP2 26.3.1", "known_error": "In our tests on 28 metals, its plasma frequencies missed the measured ones by 13% in the median and were mostly too high, most of all in the magnets Fe and FeSn, at 1.7 and 2.6 times the measured."}, "notes": ["BoltzTraP2 interpolated the bands from 2017 irreducible k-points. The sums over the Fermi surface are at 300 K, without spin–orbit coupling. The plasma frequency is Drude's, unscreened. All electrons are taken to have one mean free path λ, which isn't calculated. Correlations that make electrons heavier are left out."], "values": {"plasma_frequency_eV": 4.07, "rms_fermi_velocity_1e5_m_per_s": 6.27, "resistivity_times_mean_free_path_1e-16_ohm_m2": 19.8, "lowest_plasma_frequency_eV": 2.84, "highest_plasma_frequency_eV": 5.17, "resistivity_times_mean_free_path_along_best_axis_1e-16_ohm_m2": 12.0, "resistivity_times_mean_free_path_along_worst_axis_1e-16_ohm_m2": 35.7}, "structure": {"cell": {"a": 11.163, "b": 4.666, "c": 9.048, "beta": 115.48}, "sites": [["Ca", "2a", 0, 0, 0], ["Ca", "4i", 0.3567, 0, 0.3091], ["Au", "4i", 0.0824, 0, 0.4165], ["Au", "4i", 0.2792, 0, 0.9382], ["Sn", "4i", 0.3497, 0, 0.6829]], "relaxed_in": "r²SCAN", "starting_structure": "a calculated one from the Alexandria database"}, "ground_state": {"method": "r²SCAN", "program": "dft", "energy_above_hull_meV_per_atom": 32, "magnetic_order": "none"}, "notes_on_the_results": {"notes": ["The plasma frequency is 5.17 eV along b, 3.85 at 10° from [10−1] and 2.84 at 3° from [101], with a root mean square of 4.07. On their own k-mesh, these sums have 0.38 states per eV and atom at the Fermi level.", "The resistivity times λ is 12.0 × 10⁻¹⁶ Ω m² along b, 24.7 at 2° from [10−1] and 35.7 at 12° from [101], with a harmonic mean of 19.8."]}, "run_times": {"this_property": ["r²SCAN single point with band energies, 8 runs (9 atoms, 240 k-points): from 12 s (bands at 116 k-points) to 37 s (bands at 1,009 k-points) on 16 vCPUs (AMD EPYC), summing to 3.5 min.", "BoltzTraP2, band interpolation and Boltzmann transport, 4 runs (9 atoms, 5 bands): from 5 s (116 irreducible k-points) to 18 s (2,017 irreducible k-points) on 4 vCPUs (Intel Xeon), summing to 35 s.", "Together these used 59 vCPU-minutes."]}}